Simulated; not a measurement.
{"formula": "Ag2MnF8", "space_group": "C2/m", "property": "magnetic ordering temperature, exchange couplings and magnons", "method": {"name": "r²SCAN+U (U = 1.7 eV on Mn) fit to collinear orders' energies, with a classical Monte Carlo", "program": "The DFT code and UppASD 6.0.2", "known_error": "On oxides and fluorides with a U it was mostly too low, and came within a quarter of the measured ordering temperature for 7 of 9 in our first test but only 1 of 11 in a second, where it gave 0.1 to 2 times the measured one, and it was far too high for a ferromagnetic iodide."}, "notes": ["The couplings are from the energies of collinear orders, with the relaxed crystal held. 25 runs were made, in cells of up to 22 atoms. The k-meshes have 64 to 128 points.", "The magnons are from linear spin-wave theory without anisotropy.", "The Curie–Weiss temperature is much rougher than an ordering temperature, and can have the wrong sign where couplings compete.", "A coupling's neighbours are the number of such pairs that an atom of its first site has, on average.", "With a U the couplings and magnons may still be too strong. Classical spins order too low, which can hide that in the temperature.", "The remaining notes are on the crystal's structure and ground state.", "r²SCAN+U can choose the wrong magnetic order, or give one to a crystal that really has none."], "caution": "The crystal's structure or ground state is in some doubt; see the notes after the results.", "structure": {"cell": {"a": 8.875, "b": 7.045, "c": 4.638, "beta": 94.54}, "sites": [["Ag", "4i", 0.359, 0, 0.7399], ["Mn", "2a", 0, 0, 0], ["F", "4i", 0.1242, 0, 0.7036], ["F", "4i", 0.412, 0, 0.2536], ["F", "8j", 0.1194, 0.1798, 0.1784]], "relaxed_in": "r²SCAN+U (U = 1.7 eV on Mn)", "starting_structure": "a calculated one from the Alexandria database"}, "values": {"neel_temperature_K": 33, "mean_field_temperature_K": 75, "curie_weiss_temperature_K": -27, "model_keeps_the_order": true, "magnon_bandwidth_meV": 40, "fastest_magnon_speed_km_per_s": 6.7, "slowest_magnon_speed_km_per_s": 2.0, "mean_spins_with_what_they_induce_μB": {"Ag": 1.0, "Mn": 3.0}, "chief_couplings": [{"pair": "Ag–Ag", "distance_Å": 3.34, "neighbours": 1, "spins": "parallel", "J_meV": -2.4}, {"pair": "Ag–Ag", "distance_Å": 3.48, "neighbours": 1, "spins": "opposed", "J_meV": -12.8}, {"pair": "Ag–Ag", "distance_Å": 4.64, "neighbours": 2, "spins": "opposed", "J_meV": -0.9}, {"pair": "Ag–Ag", "distance_Å": 4.77, "neighbours": 2, "spins": "opposed", "J_meV": -0.47}, {"pair": "Ag–Ag", "distance_Å": 6.58, "neighbours": 1, "spins": "opposed", "J_meV": -0.37}, {"pair": "Ag–Mn", "distance_Å": 3.5, "neighbours": 1, "spins": "opposed", "J_meV": -5.6}, {"pair": "Ag–Mn", "distance_Å": 3.9, "neighbours": 2, "spins": "parallel", "J_meV": 0.9}, {"pair": "Ag–Mn", "distance_Å": 4.49, "neighbours": 1, "spins": "parallel", "J_meV": -0.1}, {"pair": "Ag–Mn", "distance_Å": 5.14, "neighbours": 2, "spins": "opposed", "J_meV": 0.36}, {"pair": "Ag–Mn", "distance_Å": 5.72, "neighbours": 1, "spins": "opposed", "J_meV": -0.9}, {"pair": "Ag–Mn", "distance_Å": 6.87, "neighbours": 1, "spins": "parallel", "J_meV": 0.13}, {"pair": "Mn–Mn", "distance_Å": 4.64, "neighbours": 2, "spins": "opposed", "J_meV": 0.32}]}, "ground_state": {"method": "r²SCAN+U", "program": "dft", "energy_above_hull_meV_per_atom": 39, "magnetic_order": "antiferromagnetic"}, "notes_on_the_results": {"notes": ["They are fitted to E = −Σ J e·e over pairs of unit vectors, so a positive J favours parallel spins. There are 16 couplings, out to 7.0 Å, which take in those of longer bonds. Of the couplings, 4 are too small to tell from none, and taken as none. The fit has no separate term for 2 bonds within that reach. The fit misses the energies by 0.05 meV per spin, where those energies span 21 meV per spin. Divalent silver is like divalent copper, for which KCuF₃ came out over four times too warm, and it has hardly been tested here.", "All of one atom's couplings add up to: Ag +21.1, Mn +14.7 meV. In such a sum each counts as positive where it favours this order. In the model, parallel spins lie 18 meV per spin above this order, with the structure held.", "In the model this order is stable against every small turn, so no spiral, canting or other order lies lower.", "With the same couplings, quantum spins that all had one S would have mean-field and Curie–Weiss temperatures (S + 1)/S times as large as these classical ones. But the model's moments differ in size, and if the real spins do too, no such factor holds.", "The remaining notes are on the crystal's structure and ground state.", "The crystal has moments on Ag, which has no U, and in our tests on such compounds the gap in r²SCAN+U was typically a third of HSE06's."]}, "run_times": {"this_property": ["r²SCAN+U single point, 22 runs (22 atoms, spin-polarised): from 10 s (72 k-points) to 18 s (75 k-points) on 16 vCPUs (AMD EPYC), summing to 5.0 min.", "r²SCAN+U single point, 3 runs (11 atoms, 128 k-points, spin-polarised): 18 to 30 s each on 4 vCPUs (AMD EPYC), summing to 68 s.", "UppASD, classical Heisenberg Monte Carlo temperature scan with the model's ground state and spin waves (6 spins and 48 couplings per cell, supercells of some thousands of spins): 20 s on 16 vCPUs (AMD EPYC).", "Together these used 89 vCPU-minutes."]}}